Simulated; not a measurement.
{"formula": "ThCo3", "space_group": "R-3m", "property": "Bader charges", "method": {"name": "r²SCAN, with Bader's analysis of the density", "program": "our DFT code", "known_error": "In our tests on over 100 crystals, our DFT code's and VASP's mean charges of an element differed by 0.01 e in the median, and by about 0.3 e at most, in perchlorates, where our DFT code's match a calculation with all the electrons."}, "notes": ["Sites are numbered by element in the order of the structure's list, and are given only where an element's atoms differ by 0.05 e or more.", "A Bader charge is not an oxidation state: in a salt it's usually smaller, and in an alloy it also counts how the atoms share the space.", "Our own script averages the atoms' charges, and gives any maximum of the density on a bond between two like atoms of a non-metal or metalloid to those atoms.", "Electrons between the atoms, as in an electride, count as an atom's unless the density has a maximum there.", "The values leave out spin–orbit coupling.", "The remaining notes are on the crystal's structure and ground state.", "r²SCAN puts the magnetic metals Cr, Fe and Co too low in energy beside many of their compounds, so one that has been made can seem unstable, most of all where that element is among its competing phases.", "r²SCAN can give a metal moments that are too large, or that the real one lacks, and can choose the wrong order."], "caution": "The crystal's structure or ground state is in some doubt; see the notes after the results.", "values": {"mean_charges_e": {"Th": 1.3, "Co": -0.43}, "charges_of_unlike_sites_e": {"Th1": 1.55, "Th2": 1.17, "Co1": -0.61, "Co2": -0.35, "Co3": -0.43}, "mean_basin_volumes_Å3": {"Th": 20.5, "Co": 13.3}}, "structure": {"cell": {"a": 4.923, "c": 25.913}, "sites": [["Th", "3a", 0, 0, 0], ["Th", "6c", 0, 0, 0.1374], ["Co", "3b", 0, 0, 0.5], ["Co", "6c", 0, 0, 0.3307], ["Co", "18h", 0.1648, 0.8352, 0.4127]], "relaxed_in": "r²SCAN", "starting_structure": "a calculated one from the Materials Project"}, "ground_state": {"method": "r²SCAN", "program": "our DFT code", "energy_above_hull_meV_per_atom": 54, "magnetic_order": "antiferromagnetic", "kind_of_order_is_decided_in_this_method": false}, "notes_on_the_results": {"notes": ["The remaining notes are on the crystal's structure and ground state.", "The magnetic order is undecided, since the lowest states are too close to rank with confidence.", "In its magnetic order, a distortion shifts atoms by up to 0.05 Å, which is averaged out in the structure that is given."]}, "run_times": {"this_property": ["Our DFT code, r²SCAN single point with Bader charges (24 atoms, 256 k-points, spin-polarised): 2.4 min on 16 vCPUs (AMD EPYC)."]}}